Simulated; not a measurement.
{"formula": "Na2MnCrSe4", "space_group": "P2/m", "property": "relaxed structure and formation energy", "method": {"name": "r²SCAN", "program": "dft", "known_error": "On magnetic metals in our tests, it missed measured formation enthalpies by 0.08 eV per atom and volumes by 2% on average. Its competing phases and elements may have used any of our builds. Put on one zero, their energies agreed within 0.13 meV per atom in nine of ten, but about one magnetic run in fifty ended in another state."}, "notes": ["A learned potential took the relaxation's first steps, and DFT finished it. No distortion of lower symmetry was looked for, except any that an order of spins or orbitals brings, so the crystal may be unstable against one.", "The hull is built from a list of measured and predicted phases of these elements, in the same method. Most of those were relaxed by a learned potential and then loosely by DFT, which in a few left the potential's cell as it was.", "In our tests the cohesive energies of 22 transition metals missed by 0.4 eV per atom on average, and a compound carries its elements' errors in proportion.", "The states at the Fermi level are averaged over about 0.1 eV.", "A label such as Na1 counts that element's sites, in the structure's order.", "Our list of phases has no other structure of this formula, so none was compared.", "Without a U, r²SCAN can turn an insulating sulfide or selenide with moments into a metal, as r²SCAN did GaV₄S₈ in our tests, though most such metals had no gap in HSE06 either.", "r²SCAN can give a metal moments that are too large, or that the real one lacks, and can choose the wrong order."], "structure": {"cell": {"a": 6.537, "b": 3.779, "c": 7.158, "beta": 107.68}, "sites": [["Na", "1a", 0, 0, 0], ["Na", "1e", 0.5, 0.5, 0], ["Mn", "1f", 0, 0.5, 0.5], ["Cr", "1g", 0.5, 0, 0.5], ["Se", "2m", 0.2414, 0, 0.7063], ["Se", "2n", 0.2704, 0.5, 0.2972]], "relaxed_in": "r²SCAN", "before_relaxation": {"source": "a calculated one from the Alexandria database", "space_group": "P2/m", "cell": {"a": 6.565, "b": 3.79, "c": 7.23, "beta": 107.78}, "sites": [["Na", "1a", 0, 0, 0], ["Na", "1e", 0.5, 0.5, 0], ["Mn", "1f", 0, 0.5, 0.5], ["Cr", "1g", 0.5, 0, 0.5], ["Se", "2m", 0.2391, 0, 0.7014], ["Se", "2n", 0.272, 0.5, 0.2992]]}}, "values": {"formation_energy_eV_per_atom": -1.054, "energy_above_hull_meV_per_atom": 3, "cohesive_energy_eV_per_atom": 3.43, "band_gap_eV": 0.0, "states_at_fermi_level_per_eV_per_atom": 0.24, "unenhanced_sommerfeld_coefficient_mJ_per_K2_per_mol_of_atoms": 0.56, "density_g_per_cm3": 4.62, "volume_Å3_per_atom": 21.06, "magnetic_order": "ferromagnetic", "kind_of_order_is_decided_in_this_method": true, "net_moment_μB_per_formula_unit": 7.0, "dimensions_of_bonding": 3, "is_polar": false, "nearest_neighbours_Å": {"Cr–Se": 2.56, "Mn–Se": 2.61, "Na–Se": 2.95}, "neighbours": {"Na1": "6 Se at 2.99 Å [NaSe₆ octahedron, angles 78 to 102°]", "Na2": "6 Se at 2.95 Å [NaSe₆ octahedron, angles 78 to 102°]", "Mn": "6 Se at 2.61 Å [MnSe₆ octahedron, angles 85 to 95°]", "Cr": "6 Se (2 at 2.56 and 4 at 2.57 Å) [CrSe₆ octahedron, angles 85 to 95°]", "Se1": "1 Cr at 2.56 Å, 2 Mn at 2.61 Å and 3 Na (2 at 2.95 and 1 at 2.99 Å)", "Se2": "2 Cr at 2.57 Å, 1 Mn at 2.61 Å and 3 Na (1 at 2.95 and 2 at 2.99 Å)"}, "shortest_distances_of_other_pairs_Å": {"Na–Na": 3.78, "Mn–Cr": 3.78, "Mn–Mn": 3.78, "Cr–Cr": 3.78}, "lowest_mixture_of_other_formulas": [{"formula": "NaCrSe2", "space_group": "R-3m", "share_of_atoms": 0.5, "formation_energy_eV_per_atom": -1.105, "structure_is_from": "the Materials Project"}, {"formula": "NaMnSe2", "space_group": "R-3m", "share_of_atoms": 0.5, "formation_energy_eV_per_atom": -1.007, "structure_is_by_analogy": true}], "energy_above_that_mixture_meV_per_atom": 3}, "notes_on_the_results": {"notes": ["Through its 6 Se, Na1 shares edges with 6 Na, 4 Mn and 2 Cr, and corners with 6 Cr. Through its 6 Se, Na2 shares edges with 6 Na, 2 Mn and 4 Cr, and corners with 6 Mn. Through its 6 Se, Mn shares edges with 6 Na, 2 Mn and 4 Cr, and corners with 6 Na. Through its 6 Se, Cr shares edges with 6 Na, 4 Mn and 2 Cr, and corners with 6 Na.", "The formation energy is relative to bcc Na, antiferromagnetic δ-Mn (lower in r²SCAN than its usual form), antiferromagnetic bcc Cr and trigonal Se.", "The relaxed crystal is itself among the listed phases, one from Alexandria.", "Its electrons could fill whole bands, but these overlap the next by at least 0.80 eV."]}, "run_times": {"relaxation_and_ground_state": ["The learned potential PET-OMat, first guess at the structure, which DFT may not use (8 atoms): 7 s on 4 vCPUs (AMD EPYC).", "r²SCAN single point, 8 runs (8 atoms, spin-polarised): from 22 s (200 k-points, light settings) to 45 s (210 k-points, light settings) on 4 vCPUs (Intel Xeon), summing to 4.2 min.", "r²SCAN single point, 17 runs (spin-polarised): from 9 s (16 atoms, 100 k-points, light settings) to 51 s (32 atoms, 60 k-points, light settings) on 16 vCPUs (Intel Xeon), summing to 6.7 min.", "r²SCAN relaxation (8 atoms, 240 k-points, spin-polarised, 5 steps): 17 s on 16 vCPUs (Intel Xeon).", "r²SCAN single point with band energies, 2 runs (8 atoms, 528 k-points, spin-polarised): 32 s (bands at 37 k-points) and 76 s (bands at 381 k-points) on 16 vCPUs (Intel Xeon).", "Together these used 2.6 vCPU-hours."]}}